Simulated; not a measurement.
{"formula": "CsTlOsO4", "space_group": "I-4", "property": "effective masses", "method": {"name": "r²SCAN+rVV10 without spin–orbit coupling or phonons, as the bare bands' conductivity masses, averaged over each edge's carriers at 300 K", "program": "The DFT code and BoltzTraP2 26.3.1"}, "notes": ["A carrier's mass is the harmonic mean over directions.", "The distance to the next band is the least at one k-point, among the states within 0.1 eV of the edge.", "A density-of-states mass gives the effective density of states at 300 K, and can lie under the conductivity mass where a band isn't parabolic.", "Spin–orbit coupling on its heavy atoms can change the masses markedly.", "The remaining notes are on the crystal's structure and ground state.", "The gap in r²SCAN+rVV10 is typically 20 to 30% too narrow, by our tests."], "caution": "Some of these results are doubtful; see the notes after them.", "values": {"electron_mass_mₑ": 4.3, "electron_masses_by_direction_mₑ": {"in the ab plane": 4.2, "along c": 4.6}, "electron_density_of_states_mass_mₑ": 4.7, "effective_density_of_conduction_states_at_300_K_per_cm3": 2.5e+20, "conduction_bottom_at": "Γ", "distance_to_the_next_conduction_band_eV": 0.44, "hole_mass_mₑ": 26, "hole_masses_by_direction_mₑ": {"in the ab plane": 33, "along c": 18}, "hole_density_of_states_mass_mₑ": 18, "effective_density_of_valence_states_at_300_K_per_cm3": 2e+21, "valence_top_at": "Γ", "distance_to_the_next_valence_band_eV": 1.0}, "structure": {"cell": {"a": 6.604, "c": 8.042}, "sites": [["Cs", "2a", 0, 0, 0], ["Tl", "2b", 0, 0, 0.5], ["Os", "2c", 0, 0.5, 0.25], ["O", "8g", 0.1599, 0.2994, 0.3165]], "relaxed_in": "r²SCAN+rVV10", "starting_structure": "a calculated one from the Alexandria database"}, "ground_state": {"method": "r²SCAN+rVV10", "program": "dft", "energy_above_hull_meV_per_atom": 139, "magnetic_order": "none"}, "notes_on_the_results": {"on_the_method": {"known_error": "We have no test on bands as narrow as its electrons' and holes', whose masses depend strongly on the functional, and whose real carriers often hop as small polarons."}}, "run_times": {"this_property": ["r²SCAN+rVV10 single point with band energies (7 atoms, 4×4×4 k-mesh, bands at 52 k-points): 9 s on 4 vCPUs (AMD EPYC).", "r²SCAN+rVV10 single point with band energies, 3 runs (7 atoms, 4×4×4 k-mesh): from 14 s (bands at 257 k-points) to 18 s (bands at 320 k-points) on 16 vCPUs (Intel Xeon), summing to 48 s.", "BoltzTraP2, band interpolation and Boltzmann transport (7 atoms, 3 bands, 281 irreducible k-points): 4 s on 4 vCPUs (AMD EPYC).", "Together these used 14 vCPU-minutes."]}}